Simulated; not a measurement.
{"formula": "AgGaAl14", "space_group": "Amm2", "property": "plasma frequency and Fermi velocity", "method": {"name": "r²SCAN", "program": "The DFT code and BoltzTraP2 26.3.1", "known_error": "In our tests on 28 metals, its plasma frequencies missed the measured ones by 13% in the median and were mostly too high, most of all in the magnets Fe and FeSn, at 1.7 and 2.6 times the measured."}, "notes": ["BoltzTraP2 interpolated the bands from 14269 irreducible k-points. The sums over the Fermi surface are at 300 K, without spin–orbit coupling. The plasma frequency is Drude's, unscreened. All electrons are taken to have one mean free path λ, which isn't calculated. Correlations that make electrons heavier are left out."], "values": {"plasma_frequency_eV": 7.96, "rms_fermi_velocity_1e5_m_per_s": 10.3, "resistivity_times_mean_free_path_1e-16_ohm_m2": 8.46, "lowest_plasma_frequency_eV": 7.74, "highest_plasma_frequency_eV": 8.28, "resistivity_times_mean_free_path_along_best_axis_1e-16_ohm_m2": 8.19, "resistivity_times_mean_free_path_along_worst_axis_1e-16_ohm_m2": 8.65}, "structure": {"cell": {"a": 9.282, "b": 5.678, "c": 9.787}, "sites": [["Ag", "2a", 0, 0, 0], ["Ga", "2a", 0, 0, 0.5013], ["Al", "2b", 0.5, 0, 0.1665], ["Al", "2b", 0.5, 0, 0.6668], ["Al", "4c", 0.25, 0, 0.832], ["Al", "4c", 0.2508, 0, 0.3331], ["Al", "4d", 0, 0.2492, 0.2508], ["Al", "4e", 0.5, 0.2508, 0.4168], ["Al", "8f", 0.2508, 0.2488, 0.5842]], "relaxed_in": "r²SCAN", "starting_structure": "a calculated one from the Alexandria database"}, "ground_state": {"method": "r²SCAN", "program": "dft", "energy_above_hull_meV_per_atom": 43, "magnetic_order": "none"}, "notes_on_the_results": {"notes": ["The plasma frequency is 8.28 eV along a, 7.85 along b and 7.74 along c, with a root mean square of 7.96. On their own k-mesh, these sums have 0.37 states per eV and atom at the Fermi level.", "The resistivity times λ is 8.19 × 10⁻¹⁶ Ω m² along a, 8.54 along b and 8.65 along c, with a harmonic mean of 8.46."]}, "run_times": {"this_property": ["r²SCAN single point with band energies, 28 runs (16 atoms, 180 k-points): from 11 s (bands at 63 k-points) to 69 s (bands at 1,298 k-points) on 16 vCPUs (AMD EPYC), summing to 21 min.", "BoltzTraP2, band interpolation and Boltzmann transport, 5 runs (16 atoms): from 23 s (12 bands, 365 irreducible k-points) to 63 s (12 bands, 2,457 irreducible k-points) on 4 vCPUs (Intel Xeon), summing to 3.0 min.", "BoltzTraP2, band interpolation and Boltzmann transport, 2 runs (16 atoms, 12 bands): 3.4 min (6,720 irreducible k-points) and 16 min (14,269 irreducible k-points) on 32 vCPUs.", "Together these used 16 vCPU-hours."]}}